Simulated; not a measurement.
{"formula": "PtAu2F6", "space_group": "P2_1/c", "property": "Seebeck coefficient against doping and temperature", "of": {"carriers": "holes"}, "method": {"name": "Boltzmann equation at a constant relaxation time, on HSE06's bands with spin–orbit coupling, as our own script fitted them to its levels and r²SCAN's", "program": "The DFT code and BoltzTraP2 26.3.1", "known_error": "In our tests on 16 doped crystals with gaps under 1 eV in r²SCAN, it missed 66 measured coefficients by 20 μV/K in the median, and nine in ten by under 70. Our checks add no k-points between the lines that a note describes, so a value can occasionally be off by several times what they show, above all where many bands cross near an edge, as in a supercell."}, "notes": ["Each mass is that of one parabolic band with as many holes and the same conductivity or Seebeck coefficient.", "While one sign of carrier conducts, the coefficient depends on how the relaxation time changes with energy, and not on its length. The second set of values has scattering in proportion to the density of states, which in doped crystals missed measurements by more, nearly always falling short, and sometimes had the wrong sign.", "Doping only moves the Fermi level in the static crystal's bands, which is crude at 10²¹ per cm³. Phonon drag and polarons are left out, and whether the crystal can be so doped or so heated isn't calculated."], "caution": "Some of these results are doubtful; see the notes after them.", "structure": {"cell": {"a": 5.413, "b": 5.523, "c": 8.653, "beta": 98.77}, "sites": [["Pt", "2a", 0, 0, 0], ["Au", "4e", 0.4569, 0.1961, 0.7503], ["F", "4e", 0.0222, 0.5079, 0.7249], ["F", "4e", 0.2152, 0.2135, 0.5328], ["F", "4e", 0.3064, 0.6943, 0.5302]], "relaxed_in": "r²SCAN+rVV10", "starting_structure": "a calculated one from the Alexandria database"}, "values": {"net_doping_per_cm3": [1e+18, 1e+19, 1e+20, 1e+21], "seebeck_coefficient_microvolt_per_K": {"300 K": [675, 477, 285, 123], "600 K": [764, 566, 368, 176], "900 K": [792, 599, 401, 202]}, "seebeck_coefficient_with_scattering_by_density_of_states_microvolt_per_K": {"300 K": [597, 400, 212, 101], "600 K": [743, 545, 352, 192], "900 K": [807, 614, 417, 232]}, "seebeck_coefficient_by_axis_microvolt_per_K": {"best conducting": {"300 K": [684, 486, 294, 128], "600 K": [770, 572, 374, 181], "900 K": [798, 603, 405, 205]}, "second": {"300 K": [608, 410, 214, 29], "600 K": [667, 469, 270, 67], "900 K": [666, 497, 299, 94]}, "third": {"300 K": [601, 403, 210, null], "600 K": [null, null, null, null], "900 K": [null, null, null, null]}}, "conductivity_over_relaxation_time_1e18_per_ohm_m_s": {"300 K": [0.017, 0.17, 1.7, 16], "600 K": [0.016, 0.16, 1.6, 15], "900 K": [0.015, 0.15, 1.5, 15]}, "conductivity_over_relaxation_time_by_axis_1e18_per_ohm_m_s": {"best conducting": {"300 K": [0.046, 0.46, 4.6, 45], "600 K": [0.045, 0.45, 4.5, 44], "900 K": [0.044, 0.44, 4.4, 44]}, "second": {"300 K": [0.0053, 0.052, 0.48, 2.3], "600 K": [0.0025, 0.025, 0.23, 1.4], "900 K": [0.0015, 0.015, 0.14, 0.99]}, "third": {"300 K": [0.0011, 0.011, 0.098, null], "600 K": [null, null, null, null], "900 K": [null, null, null, null]}}, "undoped_seebeck_coefficient_microvolt_per_K": {"900 K": 125}, "undoped_seebeck_coefficient_with_scattering_by_density_of_states_microvolt_per_K": {"900 K": 128}, "undoped_seebeck_coefficient_by_axis_microvolt_per_K": {"best conducting": {"900 K": 334}, "second": {"900 K": -849}, "third": {"900 K": -456}}, "undoped_conductivity_over_relaxation_time_1e18_per_ohm_m_s": {"900 K": 0.0015}, "undoped_conductivity_over_relaxation_time_by_axis_1e18_per_ohm_m_s": {"best conducting": {"900 K": 0.0036}, "second": {"900 K": 0.00069}, "third": {"900 K": 0.00014}}, "undoped_carriers_of_each_sign_per_cm3": {"900 K": 5.4e+16}, "fermi_level_below_the_valence_band_top_eV": {"300 K": [-0.13, -0.07, -0.01, 0.08], "600 K": [-0.33, -0.21, -0.09, 0.06], "900 K": [-0.54, -0.36, -0.18, 0.02]}, "conductivity_mass_in_electron_masses": {"300 K": [1.6, 1.6, 1.6, 1.8], "600 K": [1.8, 1.8, 1.8, 1.8], "900 K": [1.8, 1.8, 1.8, 1.9]}, "seebeck_mass_in_electron_masses": {"300 K": [4.1, 4.1, 4.2, 4.6], "600 K": [4.1, 4.1, 4.1, 3.9], "900 K": [3.5, 3.5, 3.5, 3.3]}, "highest_power_factor_over_relaxation_time_1e10_W_per_m_K2_s": {"300 K": 24, "600 K": 48, "900 K": 62}, "doping_at_that_power_factor_per_cm3": {"300 K": 9e+20, "600 K": 1e+21, "900 K": 1e+21}, "seebeck_coefficient_at_that_power_factor_microvolt_per_K": {"300 K": 132, "600 K": 176, "900 K": 202}, "gap_of_these_bands_eV": 1.52}, "ground_state": {"method": "r²SCAN+rVV10", "program": "dft", "energy_above_hull_meV_per_atom": 66, "magnetic_order": "none"}, "notes_on_the_results": {"notes": ["The bands are r²SCAN's, corrected by a fit to HSE06's own levels at 38 k-points. Near the edges the fit misses a point that is left out of it by about 3 meV, on average.", "The bands have a gap of 1.52 eV, against a gap of 0.63 eV in r²SCAN with spin–orbit coupling.", "Within 0.3 eV of their top, the valence bands have maxima at Γ (one valley).", "The sums count the calculated bands' states within 1.2 eV of the band edges, with BoltzTraP2's limit on the Fermi function's argument (fd._FD_XMAX) set to 60. For the second set, our script finds the mean squared velocity at each energy in bins of 0.005 meV, on up to eight randomly shifted k-meshes.", "BoltzTraP2 interpolated the bands from 1,818 k-points that symmetry leaves distinct, and misses further points near the edges by about 1 meV. The crystal's lattice planes lie up to 8.6 Å apart, so each k-point near a band edge was put on a line of 16 across the zone, at right angles to those planes. As a check, the sums were repeated with lines of half as many, and with a Fourier series that is smoother from one line to the next, each time with other random shifts. That changes the given tables of Seebeck coefficients and conductivities by 1% or less, with a coefficient's size taken as at least 86 μV/K and at most 500. The values along an axis are null wherever it conducts under 2% as well as the best, since the fit's errors of a few meV can exceed the bands' own dispersion along it.", "The undoped values hang on the gap, and the coefficient above all on the assumption that electrons and holes have the same relaxation time. At 900 K they hold only for a perfect crystal, since a real one's defects can outnumber so few carriers. At 300 and 600 K so few carriers cross the gap that they aren't given.", "The values without an axis are for grains of all orientations side by side. In so low a symmetry the axes are the conductivity's principal ones, which are found anew at each doping and temperature. It can conduct under 5% as well along the second and along the third as it does at best, so the coefficient there is of little use.", "The highest power factor is sought among the dopings of 10¹⁷ to 10²¹ per cm³ that give the coefficient the carriers' own sign, and leave the Fermi level within 0.5 eV of the gap. At 600 and 900 K it is still rising at one of those limits.", "The remaining notes are on the crystal's structure and ground state.", "The crystal's relaxation moved far from the starting structure.", "In our tests on compounds of Rh, Ir, Pd, Pt or Au with oxygen or a halogen, so narrow a gap in r²SCAN+rVV10 was typically 45 to 65% narrower than HSE06's, which may itself be too wide."]}, "run_times": {"this_property": ["r²SCAN single point (18 atoms, 36 k-points): 13 s on 4 vCPUs (AMD EPYC).", "r²SCAN single point (18 atoms, 168 k-points): 14 s on 16 vCPUs (AMD EPYC).", "r²SCAN single point with band energies, 2 runs (18 atoms, 90 k-points): 12 s (bands at 21 k-points) and 17 s (bands at 175 k-points) on 16 vCPUs (AMD EPYC).", "r²SCAN single point with band energies (18 atoms, 90 k-points, bands at 11 k-points): 25 s on 4 vCPUs (AMD EPYC).", "r²SCAN+SOC single point with band energies, 9 runs (18 atoms, 80 k-points): from 27 s (bands at 8 k-points) to 1.7 min (bands at 72 k-points) on 16 vCPUs (Intel Xeon), summing to 10 min.", "Gaussian-process model of a hybrid's correction to the bands, 3 runs: 2 s each on 4 vCPUs (AMD EPYC), summing to 6 s.", "HSE06+SOC single point with band energies, 4 runs (18 atoms, 18 k-points, light settings): from 92 s to 1.8 min (both of those: bands at 6 k-points) on 32 vCPUs (Intel Xeon), summing to 6.6 min.", "r²SCAN+SOC single point with band energies, 18 runs (18 atoms, 80 k-points): from 36 s to 8.8 min (both of those: bands at 77 k-points) on 16 vCPUs (Intel Xeon), summing to 38 min.", "BoltzTraP2, band interpolation and Boltzmann transport, 3 runs (18 atoms, 6 bands): from 10 s (919 irreducible k-points) to 17 s (1,818 irreducible k-points) on 4 vCPUs (AMD EPYC), summing to 42 s.", "BoltzTraP2, band interpolation and search for valleys (18 atoms, 6 bands, 433 irreducible k-points): 3 s on 4 vCPUs (AMD EPYC).", "Together these used 17 vCPU-hours."]}}